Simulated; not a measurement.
{"formula": "Na2Li2TcO4", "space_group": "C2/m", "property": "orbital make-up of the electronic states", "method": {"name": "r²SCAN, with Löwdin's projections of the states", "program": "our DFT code", "known_error": "In our tests on 61 crystals, our DFT code and VASP agreed within 0.05 eV on a centre and 1 point on a share nine times in ten, but another choice of orbitals often changes a share by 10 to 60% of itself, and typically moves a centre by 0.1 eV, or by 0.3 for an early metal's d and 0.7 for a metal's p."}, "notes": ["Our DFT code projects the states on free atoms' orbitals, made orthogonal by Löwdin's method, and our own script averages over energy, so counts and shares are approximate.", "A shell's centre is the mean energy of the middle 80% of its filled states, over all its element's atoms, and its marks are the means around their 10% and 90% points. Its count includes its share of the bonds, so a formally empty shell has one too.", "What a shell has below the lowest energy that is counted, as in the 2s bands of N, O and F, is left out, so its count can be short.", "Energies are from the valence-band top, and states are counted down to −12 eV. A shell may have gaps between its marks, so its centre is a mean and needn't be a level. Weight in a distant band can pull a mark far out, and the centre too.", "The shares of the highest filled and the lowest empty state are means over any states that are degenerate with them. Those within 0.3 eV can differ, since a flatter band nearby can outweigh that state.", "The rest of the states lies in shells that aren't named, such as most elements' outer s, or in no orbital, as between the atoms. Most metals' empty p shells aren't projected on, so their neighbours' counts and shares take in part of that weight.", "The remaining notes are on the crystal's structure and ground state.", "r²SCAN can choose the wrong magnetic order, or give one to a crystal that really has none."], "caution": "The crystal's structure or ground state is in some doubt; see the notes after the results.", "structure": {"cell": {"a": 10.764, "b": 3.109, "c": 7.689, "beta": 128.35}, "sites": [["Na", "4i", 0.1736, 0, 0.7853], ["Li", "4i", 0.3441, 0, 0.6213], ["Tc", "2a", 0, 0, 0], ["O", "4i", 0.2154, 0, 0.3022], ["O", "4i", 0.4376, 0, 0.111]], "relaxed_in": "r²SCAN", "starting_structure": "a calculated one from the Alexandria database"}, "values": {"filled_shells": {"Tc 4d": {"electrons_per_atom": 4.8, "centre_eV": -3.41, "lower_mark_eV": -5.9, "upper_mark_eV": -0.1}, "O 2p": {"electrons_per_atom": 5.2, "centre_eV": -3.36, "lower_mark_eV": -5.4, "upper_mark_eV": -1.6}}, "shares_within_0.3_eV_of_the_valence_band_top_percent": {"Tc 4d": 53, "O 2p": 43, "the rest": 4}, "shares_within_0.3_eV_of_the_conduction_band_bottom_percent": {"Tc 4d": 80, "O 2p": 16, "the rest": 4}, "shares_of_the_highest_filled_state_percent": {"Tc 4d": 54, "O 2p": 43, "the rest": 4}, "shares_of_the_lowest_empty_state_percent": {"Tc 4d": 79, "O 2p": 18, "the rest": 4}}, "ground_state": {"method": "r²SCAN", "program": "our DFT code", "energy_above_hull_meV_per_atom": 21, "magnetic_order": "antiferromagnetic"}, "notes_on_the_results": {"notes": ["The remaining notes are on the crystal's structure and ground state.", "In its magnetic order, a distortion shifts atoms by up to 0.03 Å, which is averaged out in the structure that is given.", "Without a U, the gap in r²SCAN of a compound with moments on an open d shell can be several times too narrow."]}, "run_times": {"this_property": ["Our DFT code, r²SCAN single point with density of states (36 atoms, 60 k-points, 450-point k-mesh for the density of states, spin-polarised): 5.3 min on 16 vCPUs (Intel Xeon)."]}}